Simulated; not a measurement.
{"series": "A surface atom hands back one end group and leaves with two (the surface: Si(100)-(2×1), with one X on each dimer atom; the site: 1; the atom's end groups: X₃; the atom's bonds to the solid: 1; the earlier steps: 2 × X₂; the group that moves: X)", "what_changes": "the halogen X", "about": "These values are gathered from the members' own records, and the series may have further members that aren't given here. A pair of members is compared in the methods that have both. The methods disagree on it if two put it in opposite orders, each by more than any stated margin, and it's otherwise too close to tell if one is within that margin. Signs are counted likewise. A percentage is null where the mean size is within the margin. Agreement between methods doesn't show that they're right.", "quantities": [{"quantity": "the barrier from the lowest earlier minimum on the surface to the saddle, in eV", "methods_and_checks": ["Plane-wave PAW DFT on slabs in the DFT code, with no zero-point terms. A learned potential proposed the structures, r²SCAN+rVV10 converged them, and any other method is a single point on those. Against seven measured activation energies of eliminations from silanes, halodisilanes and germanes in the gas, r²SCAN+rVV10 with zero-point terms was off by 0.18 eV on average (8%), and missed our mark on the changes between like reactions (0.28 eV off, or about 100% of their mean size). On those molecules ωB97M-V (7%) and CCSD(T) (5%) met our marks. Taking SiF₂, SiCl₂, GeCl₂ or GeBr₂ out of a whole dimer on a perfect (100) terrace needed about twice the energy that their measured desorption temperatures imply (2.1 eV or 93% more, for an assumed prefactor of 10¹⁴ per second), which missed our mark, so a real face probably loses them by another route. RPBE has no dispersion term, so can put a state that dispersion binds, as it does a large adsorbed molecule, far too high. The methods' agreement is therefore also counted without it. A value “on a cluster” is a hybrid's on the slab, corrected to the named method on a cluster that is cut from it, and so isn't independent of that hybrid's."], "members": [{"member": "F", "note": "Earlier steps left its group in a pit, and the value includes the relief of any strain there.", "r²SCAN+rVV10": 2.24, "CCSD(T) on a cluster": 2.47, "HSE06-D3(BJ)": 2.21, "rev-vdW-DF2": 1.98, "RPBE": 1.92, "ωB97M-V": 2.2}, {"member": "Cl", "note": "Its own record lists a doubt. Earlier steps left its group in a pit, and the value includes the relief of any strain there. Its layer is crowded, and the value includes that strain or its relief.", "r²SCAN+rVV10": 0.91, "CCSD(T) on a cluster": 1.09, "HSE06-D3(BJ)": 0.9, "rev-vdW-DF2": 0.72, "RPBE": 0.67, "ωB97M-V": 0.94}], "agreement": {"margin": 0.03, "all methods but CCSD(T) on a cluster and RPBE": {"on_each_member's_sign": {"agree": 2, "disagree": 0}, "on_each_pair's_order": {"agree": 1, "disagree": 0}}, "all methods": {"on_each_member's_sign": {"agree": 2, "disagree": 0}, "on_each_pair's_order": {"agree": 1, "disagree": 0}}, "HSE06-D3(BJ) against r²SCAN+rVV10": {"on_each_member's_sign": {"agree": 2, "disagree": 0}, "on_each_pair's_order": {"agree": 1, "disagree": 0}, "mean_difference": -0.02, "mean_absolute_difference_as_percent_of_the_mean_size": 1.3, "mean_absolute_difference_in_changes_between_members_as_percent_of_their_mean_size": 1.5}, "rev-vdW-DF2 against r²SCAN+rVV10": {"on_each_member's_sign": {"agree": 2, "disagree": 0}, "on_each_pair's_order": {"agree": 1, "disagree": 0}, "mean_difference": -0.225, "mean_absolute_difference_as_percent_of_the_mean_size": 14.3, "mean_absolute_difference_in_changes_between_members_as_percent_of_their_mean_size": 5.3}, "ωB97M-V against r²SCAN+rVV10": {"on_each_member's_sign": {"agree": 2, "disagree": 0}, "on_each_pair's_order": {"agree": 1, "disagree": 0}, "mean_difference": -0.005, "mean_absolute_difference_as_percent_of_the_mean_size": 2.2, "mean_absolute_difference_in_changes_between_members_as_percent_of_their_mean_size": 5.3}, "CCSD(T) on a cluster against r²SCAN+rVV10": {"on_each_member's_sign": {"agree": 2, "disagree": 0}, "on_each_pair's_order": {"agree": 1, "disagree": 0}, "mean_difference": 0.205, "mean_absolute_difference_as_percent_of_the_mean_size": 13.0, "mean_absolute_difference_in_changes_between_members_as_percent_of_their_mean_size": 3.8}, "RPBE against r²SCAN+rVV10": {"on_each_member's_sign": {"agree": 2, "disagree": 0}, "on_each_pair's_order": {"agree": 1, "disagree": 0}, "mean_difference": -0.28, "mean_absolute_difference_as_percent_of_the_mean_size": 17.8, "mean_absolute_difference_in_changes_between_members_as_percent_of_their_mean_size": 6.0}}}, {"quantity": "the largest rise on the whole way from the reactants to the products, any desorption included, in eV", "methods_and_checks": ["Plane-wave PAW DFT on slabs in the DFT code, with no zero-point terms. A learned potential proposed the structures, r²SCAN+rVV10 converged them, and any other method is a single point on those. Against seven measured activation energies of eliminations from silanes, halodisilanes and germanes in the gas, r²SCAN+rVV10 with zero-point terms was off by 0.18 eV on average (8%), and missed our mark on the changes between like reactions (0.28 eV off, or about 100% of their mean size). On those molecules ωB97M-V (7%) and CCSD(T) (5%) met our marks. Taking SiF₂, SiCl₂, GeCl₂ or GeBr₂ out of a whole dimer on a perfect (100) terrace needed about twice the energy that their measured desorption temperatures imply (2.1 eV or 93% more, for an assumed prefactor of 10¹⁴ per second), which missed our mark, so a real face probably loses them by another route. RPBE has no dispersion term, so can put a state that dispersion binds, as it does a large adsorbed molecule, far too high. The methods' agreement is therefore also counted without it. A value “on a cluster” is a hybrid's on the slab, corrected to the named method on a cluster that is cut from it, and so isn't independent of that hybrid's."], "members": [{"member": "F", "note": "Earlier steps left its group in a pit, and the value includes the relief of any strain there.", "r²SCAN+rVV10": 2.53, "CCSD(T) on a cluster": 2.47, "HSE06-D3(BJ)": 2.4, "rev-vdW-DF2": 1.99, "RPBE": 1.92, "ωB97M-V": 2.2}, {"member": "Cl", "note": "Its own record lists a doubt. Earlier steps left its group in a pit, and the value includes the relief of any strain there. Its layer is crowded, and the value includes that strain or its relief.", "r²SCAN+rVV10": 0.91, "CCSD(T) on a cluster": 1.09, "HSE06-D3(BJ)": 0.94, "rev-vdW-DF2": 0.72, "RPBE": 0.67, "ωB97M-V": 0.94}], "agreement": {"margin": 0.03, "all methods but CCSD(T) on a cluster and RPBE": {"on_each_member's_sign": {"agree": 2, "disagree": 0}, "on_each_pair's_order": {"agree": 1, "disagree": 0}}, "all methods": {"on_each_member's_sign": {"agree": 2, "disagree": 0}, "on_each_pair's_order": {"agree": 1, "disagree": 0}}, "HSE06-D3(BJ) against r²SCAN+rVV10": {"on_each_member's_sign": {"agree": 2, "disagree": 0}, "on_each_pair's_order": {"agree": 1, "disagree": 0}, "mean_difference": -0.05, "mean_absolute_difference_as_percent_of_the_mean_size": 4.7, "mean_absolute_difference_in_changes_between_members_as_percent_of_their_mean_size": 9.9}, "rev-vdW-DF2 against r²SCAN+rVV10": {"on_each_member's_sign": {"agree": 2, "disagree": 0}, "on_each_pair's_order": {"agree": 1, "disagree": 0}, "mean_difference": -0.365, "mean_absolute_difference_as_percent_of_the_mean_size": 21.2, "mean_absolute_difference_in_changes_between_members_as_percent_of_their_mean_size": 21.6}, "ωB97M-V against r²SCAN+rVV10": {"on_each_member's_sign": {"agree": 2, "disagree": 0}, "on_each_pair's_order": {"agree": 1, "disagree": 0}, "mean_difference": -0.15, "mean_absolute_difference_as_percent_of_the_mean_size": 10.5, "mean_absolute_difference_in_changes_between_members_as_percent_of_their_mean_size": 22.2}, "CCSD(T) on a cluster against r²SCAN+rVV10": {"on_each_member's_sign": {"agree": 2, "disagree": 0}, "on_each_pair's_order": {"agree": 1, "disagree": 0}, "mean_difference": 0.06, "mean_absolute_difference_as_percent_of_the_mean_size": 7.0, "mean_absolute_difference_in_changes_between_members_as_percent_of_their_mean_size": 14.8}, "RPBE against r²SCAN+rVV10": {"on_each_member's_sign": {"agree": 2, "disagree": 0}, "on_each_pair's_order": {"agree": 1, "disagree": 0}, "mean_difference": -0.425, "mean_absolute_difference_as_percent_of_the_mean_size": 24.7, "mean_absolute_difference_in_changes_between_members_as_percent_of_their_mean_size": 22.8}}}, {"quantity": "the reaction energy, in eV", "methods_and_checks": ["Plane-wave PAW DFT on slabs in the DFT code, with no zero-point terms. A learned potential proposed the structures, r²SCAN+rVV10 converged them, and any other method is a single point on those. Against seven measured activation energies of eliminations from silanes, halodisilanes and germanes in the gas, r²SCAN+rVV10 with zero-point terms was off by 0.18 eV on average (8%), and missed our mark on the changes between like reactions (0.28 eV off, or about 100% of their mean size). On those molecules ωB97M-V (7%) and CCSD(T) (5%) met our marks. Taking SiF₂, SiCl₂, GeCl₂ or GeBr₂ out of a whole dimer on a perfect (100) terrace needed about twice the energy that their measured desorption temperatures imply (2.1 eV or 93% more, for an assumed prefactor of 10¹⁴ per second), which missed our mark, so a real face probably loses them by another route. RPBE has no dispersion term, so can put a state that dispersion binds, as it does a large adsorbed molecule, far too high. The methods' agreement is therefore also counted without it. A value “on a cluster” is a hybrid's on the slab, corrected to the named method on a cluster that is cut from it, and so isn't independent of that hybrid's."], "members": [{"member": "F", "note": "Earlier steps left its group in a pit, and the value includes the relief of any strain there.", "r²SCAN+rVV10": 2.53, "CCSD(T) on a cluster": 2.35, "HSE06-D3(BJ)": 2.4, "rev-vdW-DF2": 1.99, "RPBE": 1.24, "ωB97M-V": 2.17}, {"member": "Cl", "note": "Its own record lists a doubt. Earlier steps left its group in a pit, and the value includes the relief of any strain there. Its layer is crowded, and the value includes that strain or its relief.", "r²SCAN+rVV10": 0.81, "CCSD(T) on a cluster": 0.83, "HSE06-D3(BJ)": 0.94, "rev-vdW-DF2": 0.55, "RPBE": -0.78, "ωB97M-V": 0.73}], "agreement": {"margin": 0.03, "all methods but CCSD(T) on a cluster and RPBE": {"on_each_member's_sign": {"agree": 2, "disagree": 0}, "on_each_pair's_order": {"agree": 1, "disagree": 0}}, "all methods": {"on_each_member's_sign": {"agree": 1, "disagree": 1}, "on_each_pair's_order": {"agree": 1, "disagree": 0}}, "HSE06-D3(BJ) against r²SCAN+rVV10": {"on_each_member's_sign": {"agree": 2, "disagree": 0}, "on_each_pair's_order": {"agree": 1, "disagree": 0}, "mean_difference": 0.0, "mean_absolute_difference_as_percent_of_the_mean_size": 7.8, "mean_absolute_difference_in_changes_between_members_as_percent_of_their_mean_size": 15.1}, "rev-vdW-DF2 against r²SCAN+rVV10": {"on_each_member's_sign": {"agree": 2, "disagree": 0}, "on_each_pair's_order": {"agree": 1, "disagree": 0}, "mean_difference": -0.4, "mean_absolute_difference_as_percent_of_the_mean_size": 24.0, "mean_absolute_difference_in_changes_between_members_as_percent_of_their_mean_size": 16.3}, "ωB97M-V against r²SCAN+rVV10": {"on_each_member's_sign": {"agree": 2, "disagree": 0}, "on_each_pair's_order": {"agree": 1, "disagree": 0}, "mean_difference": -0.22, "mean_absolute_difference_as_percent_of_the_mean_size": 13.2, "mean_absolute_difference_in_changes_between_members_as_percent_of_their_mean_size": 16.3}, "CCSD(T) on a cluster against r²SCAN+rVV10": {"on_each_member's_sign": {"agree": 2, "disagree": 0}, "on_each_pair's_order": {"agree": 1, "disagree": 0}, "mean_difference": -0.08, "mean_absolute_difference_as_percent_of_the_mean_size": 6.0, "mean_absolute_difference_in_changes_between_members_as_percent_of_their_mean_size": 11.6}, "RPBE against r²SCAN+rVV10": {"on_each_member's_sign": {"agree": 1, "disagree": 1}, "on_each_pair's_order": {"agree": 1, "disagree": 0}, "mean_difference": -1.44, "mean_absolute_difference_as_percent_of_the_mean_size": 86.2, "mean_absolute_difference_in_changes_between_members_as_percent_of_their_mean_size": 17.4}}}]}